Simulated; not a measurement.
{"formula": "Ca3Au3Al8", "space_group": "C2/m", "property": "Mössbauer parameters", "of": {"nucleus": "197Au"}, "method": {"name": "r²SCAN", "program": "dft", "known_error": "Those of linear gold(I) were 11 to 38% too small, and those of square-planar gold(III) up to 1.9 mm/s off, most of all where the measured one is near zero."}, "notes": ["Spin–orbit coupling is left out, which can move the gradients at and beside Au. In our tests it moved some heavy elements' by next to nothing, and Bi's in Bi₂Se₃ by over half.", "The line was fitted to shifts from −1.47 to +2.45 mm/s, so one outside that range may be further off."], "caution": "Some of these results are doubtful; see the notes after them.", "structure": {"cell": {"a": 15.953, "b": 4.423, "c": 9.558, "beta": 126.26}, "sites": [["Ca", "2a", 0, 0, 0], ["Ca", "4i", 0.2891, 0, 0.2899], ["Au", "2c", 0, 0, 0.5], ["Au", "4i", 0.3503, 0, 0.9927], ["Al", "4i", 0.1396, 0, 0.4253], ["Al", "4i", 0.1472, 0, 0.8656], ["Al", "4i", 0.3433, 0, 0.7119], ["Al", "4i", 0.5005, 0, 0.677]], "relaxed_in": "r²SCAN", "starting_structure": "a calculated one from the Alexandria database"}, "values": {"sites": {"Au1": {"isomer_shift_mm_per_s": null, "quadrupole_splitting_mm_per_s": -0.37, "Vzz_1e21_V_per_m2": -3.49, "asymmetry": 0.13, "Vzz_axis": "at 84° to its shortest bond (to Al)"}, "Au2": {"isomer_shift_mm_per_s": null, "quadrupole_splitting_mm_per_s": 1.64, "Vzz_1e21_V_per_m2": 15.4, "asymmetry": 0.12, "Vzz_axis": "towards a neighbouring Al"}}}, "ground_state": {"method": "r²SCAN", "program": "dft", "energy_above_hull_meV_per_atom": 49, "magnetic_order": "none"}, "notes_on_the_results": {"notes": ["The parameters are for atoms at rest. Velocities are for the γ ray of 77.3 keV. The splitting has the sign of eQVzz, for the ground level's tabulated quadrupole moment Q of +547 mb (Stone, IAEA, INDC(NDS)-0833, 2021). A site's number counts its element's sites in the structure's order.", "At Au1 the isomer shift comes out as +3.54 mm/s.", "At Au1, a coarser mesh of k-points changes the quadrupole splitting by 0.03 mm/s.", "At Au2 the isomer shift comes out as +5.08 mm/s.", "By Löwdin's projections in the DFT code, Au1's d orbitals hold 9.53 electrons, and dxy + dx²−y² − (dxz + dyz)/2 − dz² is −0.03, with z along the axis of Vzz; Au2's d orbitals hold 9.55 electrons, and dxy + dx²−y² − (dxz + dyz)/2 − dz² is −0.04, with z along the axis of Vzz. These counts move charge from anions to cations, so they compare only between sites with like neighbours, and to about 0.03 electron. A positive imbalance makes Vzz more positive, but uneven p orbitals, which aren't counted, often outweigh it.", "The isomer shift is against a source in Pt, from the density at the nucleus by a straight line that is fitted to the measured shifts of 12 sites. It misses those by nearly a fifth of their range, so the shift isn't given as a value."]}, "run_times": {"this_property": ["r²SCAN single point with electric field gradients (14 atoms, 675 k-points): 86 s on 4 vCPUs (Intel Xeon).", "r²SCAN single point with electric field gradients on a coarser k-mesh as a check (14 atoms, 360 k-points): 49 s on 4 vCPUs (Intel Xeon).", "r²SCAN single point (14 atoms, 360 k-points): 14 s on 16 vCPUs (AMD EPYC).", "Together these used 13 vCPU-minutes."]}}